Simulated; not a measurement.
{"formula": "Y6Mg23C", "space_group": "Fm-3m", "property": "relaxed structure and formation energy", "method": {"name": "r²SCAN", "program": "dft", "known_error": "On alloys and other crystals with few anions or none in our tests, it missed measured formation enthalpies by 0.05 eV per atom and volumes by 1.5% on average. Its competing phases and elements may have used any of our builds. Put on one zero, their energies agreed within 0.13 meV per atom in nine of ten, but about one magnetic run in fifty ended in another state."}, "notes": ["A learned potential took the relaxation's first steps, and DFT finished it. No distortion of lower symmetry was looked for, except any that an order of spins or orbitals brings, so the crystal may be unstable against one.", "The hull is built from a list of measured and predicted phases of these elements, in the same method. Most of those were relaxed by a learned potential and then loosely by DFT, which in a few left the potential's cell as it was.", "In our tests the cohesive energies of 22 transition metals missed by 0.4 eV per atom on average, and a compound carries its elements' errors in proportion.", "The states at the Fermi level are averaged over about 0.1 eV.", "A label such as Mg1 counts that element's sites, in the structure's order.", "The formation energy is relative to hcp Y (ferromagnetic in r²SCAN, unlike the real metal; the moments lower that metal by about 40 meV per Y atom), hcp Mg and graphite.", "Our list of phases has no other structure of this formula, so none was compared."], "structure": {"cell": {"a": 14.194}, "sites": [["Y", "24e", 0.3208, 0, 0], ["Mg", "4a", 0, 0, 0], ["Mg", "24d", 0, 0.25, 0.25], ["Mg", "32f", 0.1201, 0.1201, 0.1201], ["Mg", "32f", 0.3296, 0.3296, 0.3296], ["C", "4b", 0.5, 0.5, 0.5]], "relaxed_in": "r²SCAN", "before_relaxation": {"source": "a guess, made by putting other elements into another crystal's structure, and relaxing or resizing it with learned potentials", "space_group": "Fm-3m", "cell": {"a": 14.261}, "sites": [["Y", "24e", 0.3225, 0, 0], ["Mg", "4a", 0, 0, 0], ["Mg", "24d", 0, 0.25, 0.25], ["Mg", "32f", 0.1189, 0.1189, 0.1189], ["Mg", "32f", 0.3287, 0.3287, 0.3287], ["C", "4b", 0.5, 0.5, 0.5]]}}, "values": {"formation_energy_eV_per_atom": -0.118, "energy_above_hull_meV_per_atom": 0, "cohesive_energy_eV_per_atom": 2.51, "band_gap_eV": 0.0, "states_at_fermi_level_per_eV_per_atom": 0.57, "unenhanced_sommerfeld_coefficient_mJ_per_K2_per_mol_of_atoms": 1.35, "density_g_per_cm3": 2.57, "volume_Å3_per_atom": 23.83, "magnetic_order": "none", "dimensions_of_bonding": 3, "is_polar": false, "nearest_neighbours_Å": {"Y–C": 2.54, "Mg–Mg": 2.9}, "neighbours": {"Y": "1 C at 2.54 Å, 12 Mg (4 at 3.42, 4 at 3.69 and 4 at 3.73 Å) and 4 Y at 3.60 Å", "Mg1": "8 Mg at 2.95 Å [cube]", "Mg2": "8 Mg (4 at 2.90 and 4 at 3.11 Å) and 4 Y at 3.69 Å [icosahedron]", "Mg3": "10 Mg at 2.95 to 3.41 Å and 3 Y at 3.73 Å", "Mg4": "9 Mg (3 at 2.90, 3 at 3.14 and 3 at 3.20 Å) and 3 Y at 3.42 Å [icosahedron]", "C": "6 Y at 2.54 Å [CY₆ octahedron]"}, "lowest_mixture_of_other_formulas": [{"formula": "Y2Mg7", "space_group": "Cmcm", "share_of_atoms": 0.75, "formation_energy_eV_per_atom": -0.092, "structure_is_by_analogy": true}, {"formula": "Mg", "share_of_atoms": 0.172}, {"formula": "Y3MgC3", "space_group": "Pmma", "share_of_atoms": 0.078, "formation_energy_eV_per_atom": -0.409, "structure_is_by_analogy": true}], "energy_above_that_mixture_meV_per_atom": -17}, "notes_on_the_results": {"notes": ["The relaxed crystal is itself among the listed phases, one built by analogy with a form of Gd₆Mg₂₃C.", "No moments survive from a start with parallel spins."]}, "run_times": {"relaxation_and_ground_state": ["The learned potential PET-MAD, first guess at the structure, which DFT may not use (30 atoms): 12 s on 4 vCPUs (AMD EPYC).", "r²SCAN single point, 2 runs (30 atoms): 20 s (4×4×4 k-mesh, light settings) and 75 s (16 k-points, spin-polarised) on 4 vCPUs (Intel Xeon).", "r²SCAN single point, 2 runs (30 atoms): 5 s (5×5×5 k-mesh) and 17 s (4×4×4 k-mesh, spin-polarised, light settings) on 16 vCPUs.", "r²SCAN relaxation (30 atoms, 4×4×4 k-mesh, 5 steps): 29 s on 16 vCPUs (Intel Xeon).", "r²SCAN single point with band energies (30 atoms, 4×4×4 k-mesh, bands at 32 k-points): 25 s on 16 vCPUs (Intel Xeon).", "Together these used 27 vCPU-minutes."]}}